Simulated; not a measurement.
{"formula": "TlGaTe2", "space_group": "I4/mcm", "property": "sound speeds, the Debye temperature, and rough estimates of the thermal conductivity", "method": {"name": "Christoffel's equation for sound, starting from the crystal as relaxed in PBE", "program": "dft", "run_in": "PBE", "by_quantity": ["Debye temperature, longitudinal speed of sound, transverse speed of sound: PBE, from the elastic constants"], "in_general": "The elastic constants, from strained cells in the ground state's own method, give the speeds and the Debye temperature. Cahill's model gives the conductivity of a glass, and Slack's formula a rough one for the crystal, with no scattering calculated and the anharmonicity guessed from Poisson's ratio. In our test on 51 measured crystals, with r²SCAN's elastic constants, Slack's was typically off by a factor of 2.6, either way. The ground state's own program gives the stresses. Our own scripts fit the elastic constants to them, and apply the published formulas."}, "structure": {"cell": {"a": 8.647, "c": 6.929}, "sites": [["Tl", "4a", 0, 0, 0.25], ["Ga", "4b", 0, 0.5, 0.25], ["Te", "8h", 0.1677, 0.6677, 0]], "relaxed_in": "PBE", "starting_structure": "a measured one from the Crystallography Open Database"}, "values": {"longitudinal_sound_speed_of_a_polycrystal_in_km/s": 2.31, "shear_sound_speed_of_a_polycrystal_in_km/s": 1.3, "Debye_mean_of_the_sound_speeds_in_km/s": 1.42, "highest_sound_speed_in_any_direction_in_km/s": 2.9, "lowest_sound_speed_in_any_direction_in_km/s": 1.07, "acoustic_impedance_of_a_polycrystal_in_MRayl": 15.7, "Debye_temperature_from_the_elastic_constants_in_K": 133, "least_lattice_thermal_conductivity_at_300_K_by_Cahill's_model_in_W/(m_K)": 0.27, "lattice_thermal_conductivity_at_300_K_by_Slack's_formula_in_W/(m_K)": 1.0}, "notes_on_the_results": {"notes": ["Sound, from the elastic constants by the DFT code's PBE: in a polycrystal 2.31 km/s lengthwise and 1.30 in shear, from a bulk modulus of 21.0 GPa, a shear modulus of 11.4 GPa and a density of 6.79 g/cm³. Its acoustic impedance is 15.7 MRayl.", "The three waves' speeds in km/s are 2.13, 1.29 and 1.21 along a; 2.90, 1.29 and 1.29 along c. Over all directions they range from 1.07 to 2.90.", "Debye temperature: 133 K, from a mean speed of 1.42 km/s, which is over the single crystal's directions and weights the slowest waves most.", "Cahill's model gives 0.27 W/(m K) at 300 K for the conductivity that its lattice would have as a glass, which is roughly the least that it could have.", "Slack's formula gives 1 W/(m K) at 300 K, for 8 atoms in the primitive cell and a Grüneisen parameter of 1.60, which is only guessed from Poisson's ratio, 0.27. No scattering of phonons was calculated."]}, "run_times": {"this_calculation": ["PBE relaxation in a fixed cell for the elastic constants, 2 runs (8 atoms, 192 k-points, 3 steps): 8 to 15 s each on 16 vCPUs (AMD EPYC).", "PBE relaxation in a fixed cell for the elastic constants, 3 runs (8 atoms, 192 k-points): from 6 s (1 step) to 17 s (4 steps) on 4 vCPUs (AMD EPYC), summing to 40 s.", "Together these used 8.8 vCPU-minutes."]}}